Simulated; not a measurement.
{"formula": "CsAsSe3", "space_group": "P2_1", "property": "relaxed structure and formation energy", "method": {"name": "r²SCAN+rVV10", "program": "dft", "known_error": "On compounds with a large volume per atom in our tests, it missed measured formation enthalpies by 0.06 eV per atom and volumes by 1.7% on average. Its competing phases and elements may have used any of our builds. Put on one zero, their energies agreed within 0.13 meV per atom in nine of ten, but about one magnetic run in fifty ended in another state."}, "notes": ["A learned potential took the relaxation's first steps, and DFT finished it. No distortion of lower symmetry was looked for, except any that an order of spins or orbitals brings, so the crystal may be unstable against one.", "The hull is built from a list of measured and predicted phases of these elements, in the same method. Most of those were relaxed by a learned potential and then loosely by DFT, which in a few left the potential's cell as it was.", "A label such as Se1 counts that element's sites, in the structure's order.", "The formation energy is relative to bcc Cs, grey As and trigonal Se.", "Our list of phases has no other structure of this formula, so none was compared.", "The gap in r²SCAN+rVV10 is typically 20 to 30% too narrow, by our tests."], "structure": {"cell": {"a": 5.015, "b": 7.871, "c": 8.548, "beta": 99.9}, "sites": [["Cs", "2a", 0.0625, 0, 0.1862], ["As", "2a", 0.2824, 0.0488, 0.7573], ["Se", "2a", 0.0885, 0.4015, 0.4182], ["Se", "2a", 0.4157, 0.6139, 0.4408], ["Se", "2a", 0.486, 0.8292, 0.905]], "relaxed_in": "r²SCAN+rVV10", "before_relaxation": {"source": "a calculated one from the Alexandria database", "space_group": "P2_1", "cell": {"a": 5.111, "b": 8.312, "c": 8.832, "beta": 101.35}, "sites": [["Cs", "2a", 0.0686, 0, 0.1901], ["As", "2a", 0.287, 0.0345, 0.7648], ["Se", "2a", 0.0923, 0.3989, 0.4128], ["Se", "2a", 0.4178, 0.6008, 0.4271], ["Se", "2a", 0.4877, 0.8221, 0.911]]}}, "values": {"formation_energy_eV_per_atom": -0.619, "energy_above_hull_meV_per_atom": 0, "cohesive_energy_eV_per_atom": 3.01, "band_gap_eV": 1.58, "gap_is_direct": true, "least_direct_gap_eV": 1.58, "density_g_per_cm3": 4.44, "volume_Å3_per_atom": 33.24, "magnetic_order": "none", "dimensions_of_bonding": 3, "is_polar": true, "nearest_neighbours_Å": {"As–Se": 2.28, "Se–Se": 2.33, "Cs–Se": 3.61}, "neighbours": {"Cs": "8 Se at 3.61 to 3.97 Å and 2 As at 4.02 Å [1 more Se at 4.40 Å]", "As": "3 Se (1 at 2.28, 1 at 2.47 and 1 at 2.51 Å) and 2 Cs at 4.02 Å", "Se1": "1 Se at 2.33 Å, 1 As at 2.47 Å (Se–Se–As 99°) and 2 Cs at 3.67 and 3.72 Å", "Se2": "1 Se at 2.33 Å, 1 As at 2.51 Å (Se–Se–As 107°) and 2 Cs at 3.87 and 3.97 Å", "Se3": "1 As at 2.28 Å and 4 Cs at 3.61 to 3.76 Å"}, "lowest_mixture_of_other_formulas": [{"formula": "CsAsSe2", "space_group": "P2_1/c", "share_of_atoms": 0.8, "formation_energy_eV_per_atom": -0.763, "structure_is_from": "the Materials Project"}, {"formula": "Se", "share_of_atoms": 0.2}], "energy_above_that_mixture_meV_per_atom": -8}, "notes_on_the_results": {"notes": ["The relaxed crystal is itself among the listed phases, one from Alexandria.", "No moments survive from a start with parallel spins.", "The band gap is direct, at a point near k = (0.32, 0, −0.56). Here k is in the reciprocal axes of the conventional cell."]}, "run_times": {"relaxation_and_ground_state": ["The learned potential PET-MAD, first guess at the structure, which DFT may not use (10 atoms): 13 s on 4 vCPUs (Intel Xeon).", "r²SCAN+rVV10 single point, 2 runs (10 atoms): 20 s (128 k-points) and 40 s (36 k-points, spin-polarised) on 4 vCPUs.", "r²SCAN+rVV10 relaxation (10 atoms, 36 k-points, 8 steps): 24 s on 4 vCPUs (AMD EPYC 9R45).", "r²SCAN+rVV10 single point with band energies, 3 runs (10 atoms, 36 k-points): from 44 s (bands at 36 k-points) to 2.4 min (bands at 40 k-points) on 4 vCPUs, summing to 3.9 min.", "Together these used 22 vCPU-minutes."]}}